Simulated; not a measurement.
{"material": "amorphous Hf₅₉Zr₃₅Ba₆ oxide", "family": "amorphous high-κ oxides", "design": {"base": "Hf", "second": "Zr", "second_percent": 35, "third": "Ba", "third_percent": 6, "fourth": null, "fourth_percent": 0, "nitrogen": 0}, "nominal_atomic_percent": {"Ba": 2.04, "Hf": 20.07, "O": 65.99, "Zr": 11.9}, "method": "One cell of this glass, which learned potentials quenched from the melt and DFT then relaxed. One cell's values scatter about the glass's. Springs kept the hot anions from pairing. So fast a quench leaves more disorder than a real glass has, and the composition may really crystallise or unmix. VASP then calculated the cells in r²SCAN+rVV10 at one k-point, without spin. A cell counts as relaxed if no force is over 0.15 eV/Å. A learned potential proposes how the ions follow a strain or a field, and directions in which it slides are pinned. That can leave one cell's modulus a fifth too high. The moduli are Voigt's averages, an upper bound. Neighbours are counted within 1.32 times the cation's usual distance to its three nearest anions, and their means are over the cations. The mean bond length averages each kind of bond's median. The formation energy is from the elements' crystals and molecules, whose runs had their own cutoff and k-meshes, with no correction. The electrons' responses are plain r²SCAN's. The spectrum is of independent electrons on a finer mesh, with the empty bands raised by HSE06's shift. Tauc's line is fitted where α is 30,000 to 200,000 per cm, and no gap is given where it ends well below the cells' lowest transitions. The index is at 633 nm, from ε∞ in a finite field, with that spectrum's dispersion.", "check_against_measurements": {"summary": "Against measurements on dense films and bulk glasses of oxides and oxynitrides, this method's mean error, and its root-mean-square error in a change, were: density 1% low and 5% (45 cases); Young's modulus 18% low and 21% (29 cases); index 1% high and 3% (34 cases); dielectric constant κ 3% low and 37% (76 cases); Tauc gap 13% low and 23% (31 cases, and 1 with no value). Over amorphous materials of all sorts, they were 1% high and 2% for 50 bond lengths, and 1% high and 13% for 53 coordination numbers. No formation energy or thermal conductivity was compared.", "properties": {"density": {"bar": "met", "least_change_taken_as_resolved": "12%"}, "Young's modulus": {"bar": "missed, with an error in a change of 21% (23% among films), against a bar of 11% and 64% for predicting no change", "least_change_taken_as_resolved": "26%"}, "refractive index": {"bar": "missed, with an error in a change of 4.1% among films, against a bar of 3.5% and 19% for predicting no change", "least_change_taken_as_resolved": "7%"}, "dielectric constant κ": {"bar": "missed, with an error in a change of 37% (45% among films), against a bar of 15% and 90% for predicting no change", "least_change_taken_as_resolved": "57%"}, "Tauc gap": {"bar": "missed, with an error in a change of 23%, against a bar of 9% and 39% for predicting no change", "least_change_taken_as_resolved": "26%"}, "mean bond length": {"bar": "missed, with an error in a change of 2.7% among films, against a bar of 2% and 22% for predicting no change", "least_change_taken_as_resolved": "4%"}, "mean coordination number": {"bar": "missed, with an error in a change of 13% (15% among films), against a bar of 10% and 69% for predicting no change", "least_change_taken_as_resolved": "17%"}}}, "known_limit": "In the comparison with measurements, five of nine films with much La or Zr had a calculated κ of 1.6 to 1.8 times the measured one, though two of LaLuO₃ had a third too little. So a rise in κ that comes from adding either may not be real.", "atoms_in_the_cell": {"Ba": 2, "Hf": 20, "O": 66, "Zr": 12}, "density_g_per_cm3": 7.712, "youngs_modulus_gpa": 119.953, "mean_coordination": 6.441, "mean_bond_length_angstrom": 2.169, "formation_energy_ev_per_atom": -3.663, "static_dielectric_constant": 20.317, "refractive_index": 2.093, "tauc_gap_ev": 5.186, "bulk_modulus_gpa": 121.884, "shear_modulus_gpa": 44.893, "electronic_dielectric_constant": 4.248, "hse06_gap_between_levels_at_gamma_ev": 5.099, "failures": [], "structure_from_the_learned_potential": {"cubic_cell_side_angstrom": 10.915, "positions_angstrom": {"Ba": [[6.412, 3.932, 4.487], [6.083, 6.733, 0.661]], "Hf": [[4.378, 1.932, 7.753], [3.894, 8.808, 2.721], [1.611, 6.135, 7.756], [10.267, 7.948, 9.551], [4.473, 3.443, 10.402], [1.55, 1.348, 10.362], [1.147, 8.906, 4.792], [10.819, 4.341, 4.423], [2.864, 4.143, 2.174], [8.848, 4.676, 1.979], [3.24, 5.946, 4.911], [9.806, 9.528, 1.36], [0.034, 4.449, 10.202], [2.597, 9.336, 10.854], [9.006, 7.294, 3.797], [3.865, 0.967, 1.884], [9.621, 0.684, 8.753], [9.569, 1.747, 1.308], [7.561, 10.803, 3.295], [5.972, 8.251, 5.445]], "O": [[7.652, 6.066, 2.702], [10.47, 0.182, 0.012], [9.464, 4.15, 8.659], [10.322, 5.957, 2.886], [0.99, 2.544, 4.88], [0.158, 2.691, 0.304], [4.593, 3.954, 8.33], [8.046, 1.386, 7.667], [9.663, 0.569, 2.974], [1.922, 10.466, 9.285], [0.352, 1.826, 8.635], [9.252, 7.161, 7.873], [7.171, 4.649, 7.338], [1.486, 4.196, 8.7], [6.502, 10.182, 10.202], [2.63, 4.763, 6.321], [1.014, 8.206, 8.195], [0.195, 5.124, 6.488], [6.069, 10.151, 4.718], [9.33, 5.187, 0.215], [4.278, 9.858, 1.065], [8.486, 1.845, 10.208], [10.846, 8.494, 2.871], [5.93, 2.014, 9.368], [5.246, 7.769, 3.62], [1.673, 5.136, 3.658], [2.182, 7.456, 6.108], [0.674, 8.437, 0.347], [2.333, 7.714, 3.609], [9.925, 2.956, 6.076], [4.209, 4.907, 3.489], [8.999, 5.232, 4.909], [0.694, 10.873, 4.407], [3.295, 2.244, 3.361], [6.207, 7.191, 8.926], [5.1, 0.066, 7.617], [0.408, 6.265, 9.486], [9.389, 9.611, 8.734], [2.129, 0.127, 0.98], [2.751, 2.589, 0.848], [1.305, 5.173, 0.99], [5.557, 2.175, 6.136], [7.845, 7.542, 5.472], [7.923, 2.902, 1.607], [8.262, 8.898, 2.802], [10.381, 8.04, 5.379], [5.145, 6.159, 5.835], [7.749, 1.566, 4.587], [3.237, 1.979, 9.448], [8.607, 10.311, 5.161], [3.394, 6.529, 8.454], [2.997, 7.671, 1.227], [3.292, 10.53, 3.505], [10.121, 3.277, 2.879], [9.024, 8.186, 0.193], [8.226, 0.036, 1.222], [7.141, 9.439, 7.087], [4.66, 8.459, 6.932], [2.627, 1.845, 6.715], [5.921, 0.442, 2.29], [4.077, 4.909, 0.769], [6.393, 4.476, 10.198], [3.934, 8.934, 9.422], [5.18, 2.182, 0.863], [2.392, 10.092, 6.014], [10.286, 0.041, 6.816]], "Zr": [[5.825, 9.191, 8.667], [6.697, 0.965, 0.226], [2.378, 1.026, 4.822], [6.769, 0.557, 6.241], [2.767, 9.057, 7.669], [1.136, 6.955, 1.912], [7.469, 3.36, 8.967], [9.057, 5.358, 6.983], [0.969, 3.089, 7.077], [5.17, 5.842, 7.854], [9.894, 1.109, 5.06], [9.14, 9.059, 6.712]]}}, "structure_relaxed_by_dft": {"cubic_cell_side_angstrom": 10.888, "positions_angstrom": {"Ba": [[6.407, 3.937, 4.492], [6.1, 6.771, 0.626]], "Hf": [[4.345, 1.921, 7.71], [3.91, 8.78, 2.743], [1.611, 6.124, 7.754], [10.225, 7.914, 9.56], [4.419, 3.428, 10.337], [1.539, 1.335, 10.34], [1.155, 8.87, 4.8], [10.821, 4.326, 4.395], [2.879, 4.129, 2.163], [8.819, 4.672, 1.974], [3.246, 5.93, 4.931], [9.798, 9.519, 1.388], [0.038, 4.443, 10.174], [2.585, 9.295, 10.847], [8.987, 7.271, 3.803], [3.864, 0.959, 1.869], [9.604, 0.681, 8.754], [9.55, 1.752, 1.306], [7.533, 10.76, 3.282], [5.969, 8.191, 5.484]], "O": [[7.624, 6.061, 2.689], [10.447, 0.198, 0.008], [9.439, 4.185, 8.611], [10.289, 5.936, 2.871], [1.003, 2.558, 4.833], [0.161, 2.697, 0.311], [4.44, 3.901, 8.255], [8.019, 1.419, 7.647], [9.667, 0.519, 2.942], [1.896, 10.416, 9.271], [0.344, 1.837, 8.625], [9.233, 7.145, 7.885], [7.15, 4.585, 7.242], [1.478, 4.187, 8.687], [6.474, 10.201, 10.19], [2.564, 4.711, 6.279], [0.973, 8.181, 8.165], [0.171, 5.142, 6.464], [6.08, 10.091, 4.702], [9.281, 5.183, 0.196], [4.278, 9.824, 1.075], [8.484, 1.867, 10.176], [10.831, 8.456, 2.895], [5.914, 2.064, 9.346], [5.234, 7.714, 3.661], [1.677, 5.177, 3.613], [2.174, 7.428, 6.107], [0.657, 8.431, 0.371], [2.358, 7.703, 3.632], [9.921, 2.942, 6.049], [4.205, 4.878, 3.514], [8.985, 5.19, 4.851], [0.695, 10.843, 4.41], [3.279, 2.243, 3.328], [6.231, 7.219, 8.888], [5.129, 0.082, 7.626], [0.452, 6.266, 9.511], [9.368, 9.584, 8.747], [2.121, 0.114, 0.987], [2.73, 2.589, 0.818], [1.303, 5.148, 0.989], [5.493, 2.126, 6.057], [7.847, 7.446, 5.509], [7.88, 2.906, 1.573], [8.245, 8.869, 2.811], [10.358, 7.997, 5.382], [5.123, 6.145, 5.903], [7.749, 1.544, 4.565], [3.241, 1.904, 9.428], [8.603, 10.268, 5.144], [3.418, 6.5, 8.406], [2.992, 7.646, 1.25], [3.298, 10.506, 3.502], [10.084, 3.248, 2.863], [8.98, 8.176, 0.233], [8.205, 0.048, 1.218], [7.134, 9.401, 7.064], [4.632, 8.521, 6.902], [2.591, 1.82, 6.7], [5.899, 0.461, 2.28], [4.103, 4.894, 0.774], [6.26, 4.602, 9.898], [3.927, 8.892, 9.42], [5.154, 2.211, 0.858], [2.389, 10.067, 6.0], [10.253, 0.036, 6.823]], "Zr": [[5.802, 9.2, 8.659], [6.687, 1.012, 0.236], [2.384, 1.022, 4.805], [6.748, 0.542, 6.222], [2.744, 9.04, 7.667], [1.149, 6.921, 1.942], [7.495, 3.337, 8.886], [9.015, 5.393, 6.915], [0.963, 3.096, 7.044], [5.232, 5.747, 7.938], [9.872, 1.087, 5.033], [9.136, 9.035, 6.722]]}}, "run_times": ["melt and quench on the learned potential PET-MAD-S 1.6 (with VASP's single points, to correct its pressure), 6 runs (100 atoms): 5,868 to 10,752 s each on 4 vCPUs (AMD EPYC).", "r²SCAN+rVV10 relaxation in VASP, 6 runs (100 atoms): 327 to 1,220 s each on 16 vCPUs (AMD EPYC, Intel Xeon).", "r²SCAN response to a field in VASP, 4 runs (100 atoms): 2,246 to 3,291 s each on 16 vCPUs (AMD EPYC).", "r²SCAN+rVV10 force constants in VASP, 4 runs (100 atoms): 708 to 1,133 s each on 16 vCPUs (AMD EPYC).", "r²SCAN+rVV10 elastic constants in VASP, 6 runs (100 atoms): 1,018 to 1,531 s each on 16 vCPUs (AMD EPYC, Intel Xeon).", "HSE06 levels in VASP, 4 runs (100 atoms): 276 to 477 s each on 16 vCPUs (AMD EPYC).", "r²SCAN optical spectrum in VASP, 4 runs (100 atoms): 718 to 1,549 s each on 16 vCPUs (AMD EPYC, Intel Xeon)."]}